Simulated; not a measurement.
{"formula": "Sr3Ca7Au4", "space_group": "C2/m", "property": "Mössbauer parameters", "of": {"nucleus": "197Au"}, "method": {"name": "r²SCAN", "program": "dft", "known_error": "Those of linear gold(I) were 11 to 38% too small, and those of square-planar gold(III) up to 1.9 mm/s off, most of all where the measured one is near zero."}, "notes": ["Spin–orbit coupling is left out, which can move the gradients at and beside Au. In our tests it moved some heavy elements' by next to nothing, and Bi's in Bi₂Se₃ by over half.", "The line was fitted to shifts from −1.47 to +2.45 mm/s, so one outside that range may be further off."], "structure": {"cell": {"a": 19.24, "b": 4.641, "c": 12.214, "beta": 122.19}, "sites": [["Sr", "2a", 0, 0, 0], ["Sr", "4i", 0.3102, 0, 0.2965], ["Ca", "2c", 0, 0, 0.5], ["Ca", "4i", 0.1714, 0, 0.4247], ["Ca", "4i", 0.3151, 0, 0.9726], ["Ca", "4i", 0.4939, 0, 0.7335], ["Au", "4i", 0.1182, 0, 0.8249], ["Au", "4i", 0.3286, 0, 0.7298]], "relaxed_in": "r²SCAN", "starting_structure": "a calculated one from the Alexandria database"}, "values": {"sites": {"Au1": {"isomer_shift_mm_per_s": null, "quadrupole_splitting_mm_per_s": 1.02, "Vzz_1e21_V_per_m2": 9.16, "asymmetry": 0.57, "Vzz_axis": "along b"}, "Au2": {"isomer_shift_mm_per_s": null, "quadrupole_splitting_mm_per_s": -1.65, "Vzz_1e21_V_per_m2": -15.5, "asymmetry": 0.14, "Vzz_axis": "towards a neighbouring Ca"}}}, "ground_state": {"method": "r²SCAN", "program": "dft", "energy_above_hull_meV_per_atom": 65, "magnetic_order": "none"}, "notes_on_the_results": {"notes": ["The parameters are for atoms at rest. Velocities are for the γ ray of 77.3 keV. The splitting has the sign of eQVzz, for the ground level's tabulated quadrupole moment Q of +547 mb (Stone, IAEA, INDC(NDS)-0833, 2021). A site's number counts its element's sites in the structure's order.", "At Au1 the isomer shift comes out as +6.33 mm/s.", "At Au2 the isomer shift comes out as +6.70 mm/s.", "By Löwdin's projections in the DFT code, Au1's d orbitals hold 9.68 electrons, and dxy + dx²−y² − (dxz + dyz)/2 − dz² is +0.01, with z along the axis of Vzz; Au2's d orbitals hold 9.69 electrons, and dxy + dx²−y² − (dxz + dyz)/2 − dz² is −0.01, with z along the axis of Vzz. These counts move charge from anions to cations, so they compare only between sites with like neighbours, and to about 0.03 electron. A positive imbalance makes Vzz more positive, but uneven p orbitals, which aren't counted, often outweigh it.", "The isomer shift is against a source in Pt, from the density at the nucleus by a straight line that is fitted to the measured shifts of 12 sites. It misses those by nearly a fifth of their range, so the shift isn't given as a value."]}, "run_times": {"this_property": ["r²SCAN single point with electric field gradients (14 atoms, 432 k-points): 74 s on 16 vCPUs (Intel Xeon).", "r²SCAN single point with electric field gradients on a coarser k-mesh as a check (14 atoms, 216 k-points): 69 s on 4 vCPUs (Intel Xeon).", "r²SCAN single point (14 atoms, 216 k-points): 53 s on 16 vCPUs (Intel Xeon).", "Together these used 38 vCPU-minutes."]}}